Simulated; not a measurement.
{"formula": "Na2NiRhO4", "space_group": "P2/m", "property": "plasma frequency and Fermi velocity", "method": {"name": "r²SCAN+U (U = 2.4 eV on Ni)", "program": "The DFT code and BoltzTraP2 26.3.1", "known_error": "In our tests on 28 metals, its plasma frequencies missed the measured ones by 13% in the median and were mostly too high, most of all in the magnets Fe and FeSn, at 1.7 and 2.6 times the measured."}, "notes": ["BoltzTraP2 interpolated the bands from 1744 irreducible k-points. The sums over the Fermi surface are at 300 K, without spin–orbit coupling. The plasma frequency is Drude's, unscreened. All electrons are taken to have one mean free path λ, which isn't calculated. Correlations that make electrons heavier are left out.", "These figures depend on the U, and this method can leave a real Mott insulator metallic.", "These are the figures of the magnetic order that is given, and can change much with that order.", "The remaining notes are on the crystal's structure and ground state.", "r²SCAN+U can choose the wrong magnetic order, or give one to a crystal that really has none."], "caution": "The crystal's structure or ground state is in some doubt; see the notes after the results.", "structure": {"cell": {"a": 5.29, "b": 3.05, "c": 5.491, "beta": 109.19}, "sites": [["Na", "1a", 0, 0, 0], ["Na", "1e", 0.5, 0.5, 0], ["Ni", "1f", 0, 0.5, 0.5], ["Rh", "1g", 0.5, 0, 0.5], ["O", "2m", 0.2397, 0, 0.6942], ["O", "2n", 0.2733, 0.5, 0.2924]], "relaxed_in": "r²SCAN+U (U = 2.4 eV on Ni)", "starting_structure": "a calculated one from the Alexandria database"}, "values": {"plasma_frequency_eV": 1.64, "rms_fermi_velocity_1e5_m_per_s": 1.74, "resistivity_times_mean_free_path_1e-16_ohm_m2": 37.1, "lowest_plasma_frequency_eV": 0.66, "highest_plasma_frequency_eV": 2.37, "resistivity_times_mean_free_path_along_best_axis_1e-16_ohm_m2": 19.5, "resistivity_times_mean_free_path_along_worst_axis_1e-16_ohm_m2": 123, "spin_polarisation_of_current_percent": 100}, "ground_state": {"method": "r²SCAN+U", "program": "dft", "energy_above_hull_meV_per_atom": 0, "magnetic_order": "ferrimagnetic"}, "notes_on_the_results": {"notes": ["The plasma frequency is 2.37 eV at 2° from a, 1.44 along b and 0.66 at 2° from the normal to the ab plane, with a root mean square of 1.64.", "The resistivity times λ is 19.5 × 10⁻¹⁶ Ω m² at 3° from a, 46.5 along b and 123 at 3° from the normal to the ab plane, with a harmonic mean of 37.1.", "The mean plasma frequency is 1.64 eV for the majority spin and 0.00 eV for the minority spin, which add in squares. In these sums the two spins have 0.36 and 0.00 states per eV and atom. With one relaxation time, the current's spin polarisation is 100%, in favour of the majority spin.", "The remaining notes are on the crystal's structure and ground state.", "The crystal comes out as a metal with its U, which suits insulators: a U favours moments, and an order of charges or orbitals that would open a gap can be missed.", "The ground state leaves out spin–orbit coupling, which is strong on Rh, and can change or remove the moments, and with them the order and any gap."]}, "run_times": {"this_property": ["r²SCAN+U single point with band energies, 6 runs (8 atoms, 1,024 k-points, spin-polarised): from 12 s (bands at 257 k-points) to 18 s (bands at 320 k-points) on 16 vCPUs (AMD EPYC), summing to 86 s.", "BoltzTraP2, band interpolation and Boltzmann transport, 3 runs (8 atoms, 4 bands): from 4 s (257 irreducible k-points) to 14 s (1,744 irreducible k-points) on 4 vCPUs (AMD EPYC), summing to 23 s.", "Together these used 24 vCPU-minutes."]}}